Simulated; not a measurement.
{"material": "amorphous SiO₂/largely crystalline HfO₂ with an oxide layer of 75% Sc and 25% Bi", "family": "dipole layers between amorphous silica and largely crystalline hafnia", "design": {"dopant": "Bi", "codopant": "Sc", "share": 75}, "added_cations_1e14_per_cm2": {"Bi": 1.81, "Sc": 5.44}, "method": "Learned potentials made this structure. NEP89 quenched the two films, and PET-MAD relaxed them, and then, with every mass set to 25 u, melted the middle of the stack at 5000 K, held it at 3200 K for 4.5 ps, cooled it to 1400 K in 9 ps and then to 100 K, and relaxed it. r²SCAN at 500 eV (PAW, Γ point, dipole correction) then relaxed it for up to 12 steps, towards 0.12 eV/Å. Atoms tagged 0 stayed where the potentials put them, and those tagged 2 moved as one body. The undoped stacks' and crystalline oxides' values were calculated beforehand in the DFT code, with the same PAW files. A threshold shift is the vacuum step of a blank, which is the same stack with a layer of HfO₂, less this stack's.", "check_against_measurements": "This method missed its check: for six elements, differences between mean shifts were 0.32 V off, where 0.25 was allowed and predicting no change gives 0.44. That supports a large change's direction, and not its size. The other quantities are unchecked. No measured shift was compared for Bi. Measured with Sc alone, in other stacks: −0.05 V for a whole film of its oxide, with fixed charge taken out (Adachi et al., ECS Transactions 11(4), 157, 2007).", "limits": "There is no silicon channel, gate metal or fixed charge, and the layer was put at the interface by hand. The potentials have no explicit long-range electrostatics. PET-MAD's energies favour large dipoles more than r²SCAN's do, so it probably exaggerates differences between layers. The slab's free faces can set its gap. The melt's height is fixed by an assumed volume for each oxide, which the added thickness mostly repeats.", "note": "This is one small glass. Its step scatters from glass to glass by 0.6 to 1.2 V, depending on the layer, so only the mean of many is a prediction. A state's shares are as the DFT code divides it among the atoms, and another division would give other shares.", "zero_of_the_shifts": "The blank only adds HfO₂ to HfO₂, which should shift nothing, yet its vacuum step lies 0.26 ± 0.05 V from that of the stack with no layer, for an unknown cause. So the zero of these shifts is unsure by about that much, and those from the blank were mostly more negative than the measured ones.", "threshold_shift_of_all_cells_V": {"mean": -0.292, "standard_error": 0.066, "cells": 126, "mean_from_the_stack_with_no_layer": -0.022}, "r2SCAN": {"vacuum_step_hafnia_less_silica_eV": -1.611, "slab_gap_eV": 4.276, "highest_filled_state_shares": {"O": 0.94, "Si": 0.03, "Hf": 0.01, "Sc": 0.02, "Bi": 0.0}, "lowest_empty_state_shares": {"O": 0.4, "Si": 0.0, "Hf": 0.54, "Sc": 0.03, "Bi": 0.03}, "threshold_shift_V": 0.246, "largest_force_left_eV_per_angstrom": 0.088, "dopants": {"Bi": {"effective_coordination_number": 3.5, "oxygen_bond_angstrom": 2.221, "share_of_its_oxygens_on_Si": 0.62, "share_of_its_oxygens_on_Hf": 0.5}, "Sc": {"effective_coordination_number": 4.64, "oxygen_bond_angstrom": 2.073, "share_of_its_oxygens_on_Si": 0.58, "share_of_its_oxygens_on_Hf": 0.42}}, "Si_O_Si_bridges": 40, "oxygens_on_one_Si": 16, "O_O_bonds": 0}, "structure_from_the_learned_potentials": {"cell_angstrom": [10.5, 10.5, 29.0], "elements": "O O O O O Si Si O Si Si Si Si O O O O O O Si O O O Si O Si Si O Si Si O O O O O O Si O O O O Si O O O O Si Si Si O O O Si Si Si O O O O O O O Si O O O Si O O Si Si O O Hf O O O Hf Hf O O O O Hf O O Hf O O Hf O Hf O O O Hf O O O O O Hf Hf O O O O O O O Hf O O O O O O O Hf Hf Hf Hf O O O O O Hf O O Hf Hf O O Hf Hf O O Hf Hf O Hf Hf O O Sc O O O Bi Sc O Sc O Bi O O O O O Sc O Sc O Sc", "tags": "00011101110100101100001110110011101000110001010010101100001001111000111112211211212111211122221112222112222221121112112221112222221211211211122111111111111111111111", "positions_angstrom": [[0.65, 7.372, 8.648], [7.923, 1.244, 8.877], [8.606, 9.774, 5.864], [1.123, 1.96, 14.041], [2.925, 9.532, 10.495], [8.149, 6.417, 9.889], [7.054, 9.508, 6.307], [6.926, 6.102, 10.904], [8.31, 2.783, 9.254], [5.393, 6.331, 11.349], [3.577, 5.791, 7.239], [8.502, 7.505, 15.261], [9.646, 9.429, 8.172], [1.666, 3.479, 5.312], [8.884, 7.837, 10.162], [0.365, 2.667, 7.41], [9.872, 4.185, 12.198], [2.085, 6.645, 11.099], [6.63, 6.561, 7.042], [2.725, 1.775, 6.934], [2.504, 6.864, 6.64], [7.392, 6.573, 8.487], [0.506, 0.916, 12.908], [1.474, 0.951, 11.585], [5.462, 0.896, 11.629], [6.426, 0.661, 8.615], [5.616, 0.572, 10.013], [10.324, 4.204, 10.614], [10.016, 9.482, 6.604], [9.395, 3.806, 5.54], [9.853, 2.858, 9.843], [9.397, 5.38, 9.946], [2.769, 2.314, 16.191], [0.58, 0.2, 6.421], [4.84, 7.772, 10.868], [1.262, 1.297, 7.424], [8.175, 3.65, 7.852], [7.003, 2.709, 5.613], [7.442, 3.239, 10.538], [4.246, 5.136, 10.836], [0.353, 3.848, 6.264], [1.536, 0.612, 8.852], [5.041, 6.431, 7.331], [4.749, 10.044, 12.278], [3.737, 4.37, 6.493], [2.196, 6.649, 12.758], [5.783, 1.675, 5.922], [3.136, 2.977, 5.928], [8.554, 5.842, 14.955], [4.432, 2.27, 5.195], [9.503, 1.357, 12.493], [7.929, 3.869, 6.266], [2.654, 5.382, 10.248], [1.589, 10.436, 10.327], [6.676, 9.743, 7.88], [6.801, 7.912, 6.137], [5.627, 1.62, 7.557], [6.175, 0.134, 5.481], [3.143, 8.057, 12.882], [0.434, 5.36, 6.88], [0.163, 8.031, 6.187], [10.144, 8.465, 9.364], [0.368, 9.381, 10.46], [5.314, 6.068, 12.922], [0.901, 6.961, 13.661], [0.928, 6.899, 7.093], [2.892, 5.455, 8.671], [7.207, 5.324, 6.155], [3.876, 8.868, 11.612], [1.424, 1.569, 15.659], [1.456, 4.287, 10.455], [1.533, 10.478, 15.701], [10.422, 2.586, 18.604], [1.517, 0.15, 21.792], [10.262, 8.255, 23.802], [3.472, 9.244, 19.381], [6.994, 7.732, 18.256], [3.265, 1.567, 22.275], [1.341, 6.413, 18.027], [10.288, 9.288, 19.876], [6.766, 0.197, 23.747], [5.342, 5.469, 15.548], [10.263, 6.815, 22.278], [1.51, 1.166, 18.292], [0.237, 9.908, 13.475], [8.568, 5.123, 19.674], [5.013, 7.93, 21.988], [3.306, 1.314, 20.121], [1.61, 10.236, 19.612], [6.793, 1.331, 20.147], [5.014, 9.403, 23.377], [8.525, 5.401, 21.792], [3.264, 0.198, 23.748], [8.511, 7.927, 21.99], [3.283, 2.337, 18.12], [4.666, 3.818, 18.52], [5.092, 1.23, 18.113], [6.76, 8.256, 23.805], [5.014, 2.681, 21.985], [6.765, 5.446, 23.747], [5.014, 4.153, 23.375], [1.402, 5.318, 19.688], [8.25, 0.348, 15.013], [10.267, 5.446, 23.752], [3.264, 5.448, 23.75], [3.265, 8.257, 23.802], [8.525, 0.15, 21.792], [1.516, 5.4, 21.793], [10.266, 0.195, 23.75], [10.244, 7.846, 18.326], [8.418, 1.248, 18.077], [8.514, 2.678, 21.99], [1.801, 3.66, 18.634], [10.262, 6.612, 20.108], [6.814, 2.955, 16.441], [1.513, 7.928, 21.991], [6.83, 6.619, 20.097], [6.953, 4.424, 15.111], [3.262, 6.818, 22.277], [6.762, 6.817, 22.278], [1.514, 9.403, 23.377], [10.155, 1.313, 20.133], [6.765, 4.139, 19.836], [8.703, 3.301, 14.479], [5.019, 0.154, 21.792], [10.266, 3.006, 23.799], [8.514, 9.402, 23.377], [6.762, 3.007, 23.801], [1.517, 2.678, 21.988], [1.516, 4.152, 23.377], [8.514, 10.416, 19.609], [3.266, 3.006, 23.802], [8.585, 9.026, 18.108], [5.111, 5.465, 19.613], [6.763, 1.568, 22.276], [8.662, 3.667, 18.208], [8.568, 6.442, 18.15], [8.517, 4.152, 23.377], [4.989, 0.025, 19.721], [9.935, 7.891, 16.024], [6.724, 2.639, 18.485], [10.265, 1.565, 22.275], [5.015, 5.403, 21.791], [10.29, 4.065, 20.04], [8.491, 10.134, 13.304], [2.76, 5.186, 13.191], [1.405, 8.938, 17.991], [0.104, 2.276, 16.426], [10.41, 4.621, 14.229], [2.995, 7.667, 17.926], [3.081, 7.812, 15.919], [8.591, 1.852, 16.033], [6.59, 9.319, 19.509], [4.977, 7.386, 14.894], [7.125, 7.697, 16.18], [6.326, 3.634, 13.433], [8.265, 8.238, 13.861], [3.242, 6.248, 20.063], [4.577, 2.213, 11.933], [7.956, 2.72, 12.406], [6.944, 0.906, 12.326], [4.438, 4.009, 12.765], [5.069, 6.927, 18.153], [1.11, 8.703, 15.016]]}, "structure_after_r2SCAN": {"cell_angstrom": [10.5, 10.5, 29.0], "elements": "O O O O O Si Si O Si Si Si Si O O O O O O Si O O O Si O Si Si O Si Si O O O O O O Si O O O O Si O O O O Si Si Si O O O Si Si Si O O O O O O O Si O O O Si O O Si Si O O Hf O O O Hf Hf O O O O Hf O O Hf O O Hf O Hf O O O Hf O O O O O Hf Hf O O O O O O O Hf O O O O O O O Hf Hf Hf Hf O O O O O Hf O O Hf Hf O O Hf Hf O O Hf Hf O Hf Hf O O Sc O O O Bi Sc O Sc O Bi O O O O O Sc O Sc O Sc", "tags": "00011101110100101100001110110011101000110001010010101100001001111000111112211211212111211122221112222112222221121112112221112222221211211211122111111111111111111111", "positions_angstrom": [[0.65, 7.372, 8.648], [7.923, 1.244, 8.877], [8.606, 9.774, 5.864], [1.157, 1.964, 13.911], [2.958, 9.499, 10.432], [8.168, 6.411, 9.877], [7.054, 9.508, 6.307], [6.956, 6.084, 10.9], [8.309, 2.783, 9.239], [5.413, 6.31, 11.297], [3.577, 5.791, 7.239], [8.582, 7.505, 15.084], [9.646, 9.429, 8.172], [1.666, 3.479, 5.312], [8.889, 7.836, 10.162], [0.365, 2.667, 7.41], [9.894, 4.197, 12.148], [2.113, 6.615, 11.053], [6.63, 6.561, 7.042], [2.725, 1.775, 6.934], [2.504, 6.864, 6.64], [7.392, 6.573, 8.487], [0.541, 0.898, 12.809], [1.547, 0.94, 11.527], [5.48, 0.865, 11.614], [6.426, 0.661, 8.615], [5.603, 0.565, 9.998], [10.34, 4.202, 10.572], [10.016, 9.482, 6.604], [9.395, 3.806, 5.54], [9.85, 2.854, 9.824], [9.424, 5.384, 9.904], [2.837, 2.351, 15.995], [0.58, 0.2, 6.421], [4.857, 7.742, 10.804], [1.262, 1.297, 7.424], [8.175, 3.65, 7.852], [7.003, 2.709, 5.613], [7.435, 3.254, 10.506], [4.281, 5.099, 10.798], [0.353, 3.848, 6.264], [1.536, 0.612, 8.852], [5.041, 6.431, 7.331], [4.778, 9.999, 12.244], [3.737, 4.37, 6.493], [2.218, 6.628, 12.703], [5.783, 1.675, 5.922], [3.136, 2.977, 5.928], [8.639, 5.836, 14.835], [4.432, 2.27, 5.195], [9.543, 1.328, 12.381], [7.929, 3.869, 6.266], [2.678, 5.335, 10.238], [1.621, 10.404, 10.295], [6.676, 9.743, 7.88], [6.801, 7.912, 6.137], [5.627, 1.62, 7.557], [6.175, 0.134, 5.481], [3.15, 8.042, 12.819], [0.434, 5.36, 6.88], [0.163, 8.031, 6.187], [10.149, 8.463, 9.361], [0.394, 9.363, 10.454], [5.306, 6.081, 12.873], [0.908, 6.928, 13.582], [0.928, 6.899, 7.093], [2.892, 5.455, 8.671], [7.207, 5.324, 6.155], [3.902, 8.84, 11.552], [1.497, 1.567, 15.504], [1.475, 4.25, 10.431], [1.654, 10.483, 15.548], [10.493, 2.583, 18.407], [1.59, 0.138, 21.577], [10.334, 8.243, 23.587], [3.534, 9.242, 19.191], [7.068, 7.732, 18.062], [3.337, 1.555, 22.06], [1.393, 6.402, 17.827], [10.358, 9.281, 19.68], [6.839, 0.185, 23.532], [5.44, 5.48, 15.438], [10.335, 6.803, 22.063], [1.59, 1.162, 18.081], [0.284, 9.892, 13.381], [8.636, 5.117, 19.458], [5.086, 7.918, 21.773], [3.378, 1.322, 19.91], [1.669, 10.233, 19.401], [6.853, 1.325, 19.943], [5.087, 9.391, 23.162], [8.598, 5.389, 21.578], [3.337, 0.186, 23.533], [8.584, 7.915, 21.776], [3.359, 2.344, 17.92], [4.73, 3.818, 18.332], [5.154, 1.228, 17.904], [6.833, 8.244, 23.59], [5.086, 2.669, 21.77], [6.838, 5.434, 23.532], [5.087, 4.141, 23.16], [1.466, 5.307, 19.478], [8.271, 0.278, 14.875], [10.34, 5.434, 23.537], [3.337, 5.436, 23.535], [3.338, 8.245, 23.588], [8.598, 0.138, 21.578], [1.589, 5.388, 21.578], [10.339, 0.183, 23.535], [10.311, 7.845, 18.131], [8.483, 1.244, 17.892], [8.587, 2.666, 21.775], [1.869, 3.655, 18.432], [10.33, 6.601, 19.905], [6.862, 2.913, 16.263], [1.586, 7.916, 21.776], [6.906, 6.614, 19.888], [7.038, 4.427, 15.001], [3.335, 6.806, 22.062], [6.834, 6.805, 22.063], [1.587, 9.391, 23.162], [10.236, 1.297, 19.923], [6.834, 4.143, 19.618], [8.762, 3.285, 14.368], [5.092, 0.142, 21.577], [10.339, 2.994, 23.584], [8.587, 9.39, 23.162], [6.835, 2.995, 23.586], [1.59, 2.666, 21.773], [1.589, 4.14, 23.162], [8.577, 10.411, 19.408], [3.339, 2.994, 23.587], [8.651, 9.025, 17.931], [5.181, 5.469, 19.4], [6.836, 1.556, 22.062], [8.733, 3.669, 17.992], [8.637, 6.438, 17.941], [8.59, 4.14, 23.162], [5.052, 0.02, 19.511], [9.993, 7.915, 15.862], [6.782, 2.63, 18.292], [10.338, 1.553, 22.06], [5.088, 5.391, 21.576], [10.356, 4.057, 19.832], [8.535, 10.093, 13.153], [2.783, 5.167, 13.138], [1.475, 8.93, 17.79], [0.165, 2.258, 16.259], [10.485, 4.628, 14.15], [3.056, 7.643, 17.754], [3.118, 7.758, 15.75], [8.642, 1.8, 15.859], [6.644, 9.323, 19.3], [5.055, 7.401, 14.772], [7.209, 7.716, 15.998], [6.382, 3.666, 13.33], [8.332, 8.184, 13.662], [3.307, 6.243, 19.84], [4.594, 2.173, 11.95], [7.998, 2.706, 12.344], [6.974, 0.887, 12.271], [4.474, 3.98, 12.735], [5.14, 6.934, 17.95], [1.191, 8.705, 14.885]]}, "run_times": ["melt and quench of 2 cells with the learned potential PET-MAD, 64 runs (164 atoms): 3,296 to 5,388 s each on 4 vCPUs (AMD EPYC).", "r²SCAN relaxation, 126 runs (164 atoms): 92 to 1,962 s each on 16 vCPUs (AMD EPYC, Intel Xeon).", "HSE06 single point, 4 runs (164 atoms): 405 to 858 s each on 16 vCPUs (AMD EPYC, Intel Xeon)."]}